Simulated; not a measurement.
{"formula": "CrAg2Au8", "space_group": "P-1", "property": "magnetic ground state among collinear orders", "method": {"name": "r²SCAN", "program": "dft", "known_error": "On metals of V to Ni other than oxides and halides in our tests, it told rightly whether a magnet has a net moment or is an antiferromagnet in 82 of 96, made strong magnets' net moments 14% too large on average, and gave moments to 13 of 22 that have no magnetic order. Its competing phases and elements may have used any of our builds. Put on one zero, their energies agreed within 0.13 meV per atom in nine of ten, but about one magnetic run in fifty ended in another state."}, "notes": ["The moments are spins alone, and a site's is that within a sphere whose radius is about 0.4 of its atom's shortest bond.", "A label such as Au2 counts that element's sites, in the structure's order.", "The values with spin–orbit coupling rest on a further run, with no atom moved and the spins started along c. All the others leave it out.", "r²SCAN puts the magnetic metals Cr, Fe and Co too low in energy beside many of their compounds, so one that has been made can seem unstable, most of all where that element is among its competing phases.", "Plain r²SCAN's moments in the antiferromagnetic metals that we tested were about right where the measured ones are large, but 1 to 2 μB too high where those are about 2 μB or less. Plain r²SCAN also gives moments, small or large, to many metals that have no magnetic order."], "caution": "Some of these results are doubtful; see the notes after them.", "structure": {"cell": {"a": 5.005, "b": 5.015, "c": 7.728, "alpha": 95.75, "beta": 91.51, "gamma": 99.23}, "sites": [["Cr", "1a", 0, 0, 0], ["Ag", "2i", 0.3657, 0.1848, 0.7261], ["Au", "2i", 0.0874, 0.5457, 0.1771], ["Au", "2i", 0.1768, 0.0893, 0.3577], ["Au", "2i", 0.273, 0.6371, 0.5431], ["Au", "2i", 0.4575, 0.7349, 0.9103]], "relaxed_in": "r²SCAN", "starting_structure": "a calculated one from the Alexandria database"}, "values": {"magnetic_order": "antiferromagnetic", "kind_of_order_is_decided_in_this_method": true, "net_moment_μB_per_formula_unit": 0.0, "site_moments_μB": {"Cr": [3.8, -3.8], "Au2": [0.03, -0.03]}, "with_spin_orbit": {"sizes_of_spin_moments_μB": {"Cr": 3.78}}, "without_it_on_the_same_k_points": {"sizes_of_spin_moments_μB": {"Cr": 3.8}}, "list_of_orders": [{"order": "the ground state's order (spins opposed in all of the Cr–Cr pairs at 5.02 Å and all at 7.71 Å)", "energy_meV_per_magnetic_atom": -54}, {"order": "spins opposed in all of the Cr–Cr pairs at 5.02 Å and none at 7.71 Å", "energy_meV_per_magnetic_atom": -49}, {"order": "spins opposed in half of the Cr–Cr pairs at 5.02 Å and none at 7.71 Å", "energy_meV_per_magnetic_atom": -44}, {"order": "spins opposed in half of the Cr–Cr pairs at 5.02 Å and all at 7.71 Å", "energy_meV_per_magnetic_atom": -40}, {"order": "parallel spins", "energy_meV_per_magnetic_atom": 0}]}, "ground_state": {"method": "r²SCAN", "program": "dft", "energy_above_hull_meV_per_atom": 19}, "notes_on_the_results": {"notes": ["By their coarse meshes of k-points, the list's energies can be several meV off.", "Spins are opposed in all of the Cr–Cr pairs at 5.01 Å and in none at 6.49 Å. The spins form alternating (1 −1 1) layers, 3.5 Å apart.", "This is the lowest state found from eight collinear starts. The list's distances and energies, per Cr, are from rougher runs with fewer k-points, on the structure relaxed from parallel spins. With the two compared states relaxed and with the full k-points, this state lies 53 meV per Cr below parallel spins. The list leaves out further states, from −33 up."]}}